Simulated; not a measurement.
{"formula": "Ti(SO4)2", "space_group": "R3", "property": "spin–orbit splittings at the band edges", "method": {"name": "r²SCAN with spin–orbit coupling", "program": "dft", "known_error": "In our tests on 11 semiconductors with no atom heavier than tellurium, r²SCAN's split-off energies were typically 5% under the measured ones (in Carrier and Wei, arXiv:cond-mat/0403409), while its gaps are usually too narrow, and its spin splittings have had only one test against measurement (Sakano et al., arXiv:1205.3005)."}, "notes": ["The bands, and so the gap, were made self-consistent with spin–orbit coupling, with no atom moved.", "Coordinates of k are in the reciprocal axes of the conventional cell.", "The remaining notes are on the crystal's structure and ground state.", "The gap in r²SCAN is typically 20 to 30% too narrow, by our tests."], "caution": "The crystal's structure or ground state is in some doubt; see the notes after the results.", "structure": {"cell": {"a": 8.34, "c": 22.113}, "sites": [["Ti", "3a", 0, 0, 0], ["Ti", "3a", 0, 0, 0.2105], ["Ti", "3a", 0, 0, 0.4967], ["S", "9b", 0.0109, 0.2835, 0.1045], ["S", "9b", 0.0491, 0.6706, 0.272], ["O", "9b", 0.0066, 0.1866, 0.4425], ["O", "9b", 0.0214, 0.8193, 0.5482], ["O", "9b", 0.052, 0.2055, 0.1595], ["O", "9b", 0.0753, 0.2178, 0.0513], ["O", "9b", 0.082, 0.5091, 0.4341], ["O", "9b", 0.1571, 0.7031, 0.9234], ["O", "9b", 0.1773, 0.7477, 0.3201], ["O", "9b", 0.1847, 0.7375, 0.6179]], "relaxed_in": "r²SCAN", "starting_structure": "a calculated one from the Materials Project"}, "values": {"r²SCAN_gap_without_the_coupling_eV": 2.77, "r²SCAN_gap_with_the_coupling_eV": 2.77, "valence_top_at": "near k = (0, 0, 0.37)", "conduction_bottom_at": "zone-boundary point k = (0, 0.5, 1)", "valence_spin_splitting_meV": 7, "conduction_spin_splitting_meV": 0, "conduction_spin_splitting_coefficient_α_eV_Å": "under 0.05"}, "ground_state": {"method": "r²SCAN", "program": "dft", "energy_above_hull_meV_per_atom": 13, "magnetic_order": "none"}, "notes_on_the_results": {"notes": ["Without the coupling, neither edge is a threefold level that lies clear of the other bands, so no split-off energy is given.", "Spins at the valence edge: the band's two branches lie 6.8 meV apart. The edge lies 0.107 Å⁻¹ from Γ, where time reversal makes them meet, and 10 meV higher than the band there. That is more than the splitting, so the edge has been moved by something else, and no linear coefficient describes it. Close to Γ the band's branches part by 2αk, with α of 0.21 eV Å along [0 0 1] and next to nothing across it, which doesn't count as the edge's.", "Spins at the conduction edge: the band's two branches lie within 1 meV of each other. Near the zone-boundary point k = (0, 0.5, 1) they have no splitting that is linear in k, or one with a coefficient under 0.05 eV Å. The fit gives about 0.023, which is too small to be resolved here.", "The remaining notes are on the crystal's structure and ground state.", "The crystal lies 13 meV per atom above another structure of this formula, one from our own calculations in space group P-3."]}, "run_times": {"this_property": ["r²SCAN+SOC single point with band energies (33 atoms, 25 k-points, with a search for the band edges over many further k-points): 88 s on 16 vCPUs (AMD EPYC)."]}}